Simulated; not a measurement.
{"property": "core-level binding energies and their shifts (XPS)", "surface": "bare NiAl(110)", "species": "Hhfac (hexafluoroacetylacetone (enol)), adsorbed whole. 2 of its O are each bonded to 1 Al of the surface; 3 of its C are each bonded to 1 Ni of the surface.", "structure_from": "r²SCAN+rVV10 in our DFT code relaxed it, after a search with a learned potential. It's the lowest structure found in which the adsorbate stays whole, and its reactions, which may lead lower, weren't searched for. In that functional it lies at -1.62 eV from the clean slab and the free adsorbate.", "series": ["Core levels after adsorption of Hhfac on bare silicides and aluminides, changing the compound"], "slab": "The slab was cut from the bulk crystal, with 4 atomic layers. The lowest 2 are held at the bulk's places. Here its cell has 32 Ni, 32 Al, 2 O, 5 C, 6 F and 2 H in all, on 0.92 nm², which makes 1.08 of the added species per nm².", "definition": "A binding energy is the energy that takes one electron out of that atom's core shell, with the other electrons relaxed and the nuclei held, as in the main line of an X-ray photoelectron spectrum (XPS). It counts from the Fermi level. For a shift from a gas, the clean face's work function is added. A shift is this line less the other, so that a positive one is a higher binding energy. Its initial-state part is the change in the depth of the shell's Kohn–Sham level without a hole, and its final-state part is the rest, which is negative where the hole is better screened. Satellites, multiplets and vibrations are left out.", "method": "Plane-wave PAW DFT in VASP 6.6.1, in r²SCAN, RPBE and PBEsol, all on that one structure, with a cutoff of 450 eV, real-space projectors, Gaussian smearing of 0.15 eV, a Γ-centred 3×3 mesh, and the Coulomb kernel cut off across the vacuum. The PAW files are Ni, Al_GW, O, C, F and H. Each energy is the difference of two self-consistent total energies, with and without the hole (ΔSCF). The hole is spherical and has no spin, and the rest of the core is frozen. The runs have no spin. The electron goes to the Fermi level. Our own classical correction, for a charge and its mirror image with the calculated dipole, takes out the repulsion of the hole's periodic images. Charges are Bader's, from critic2, and count the hole's own. They're only a rough guide to a shift, since a hole makes its atom's basin swell, and the border between two atoms of one element moves easily. So a species' gain of Bader electrons overstates what the hole draws from the slab, most of all where its atom is bonded to the surface. A bond here is a distance within about 0.4 Å of the sum of two covalent radii.", "scale": "The calculation gives only differences, so each functional is made to match one measured line of each element, which no shift depends on: O 1s at 539.9 eV in H2O gas (as given by Ozaki et al., 2016); C 1s at 290.84 eV in CH4 gas (as given by Wang and Chong, 2025); F 1s at 694.31 eV in HF gas (as given by Beach, 1985); Ni 2p3/2 at 852.8 eV from the Fermi level in NiAl (as given by Hsu et al., 1988); Al 2p3/2 at 72.7 eV from the Fermi level in aluminium (as given by Preobrajenski et al., 2021).", "known_errors": "Our lab check was on faces of metals, clean and with atoms or small molecules. r²SCAN missed 19 measured shifts of the substrate's own top atoms by 0.07 eV on average, or 20% of their mean size (RPBE by 0.06 eV and PBEsol by 0.06 eV), and by 0.1 at most, and had the right sign in 15 of the 15 of 0.2 eV or more. It missed 34 binding energies by 0.20 eV on average, or 0.05% (RPBE by 0.26 eV and PBEsol by 0.27 eV), and by 0.7 at most. In a change of those from one species or surface to another it missed by 0.29 eV, or 23% of the changes' mean size. That met our own marks. It had no case like this one, with such a species on this sort of substrate, so these values' errors may be larger. The scale of Al is set in a metallic crystal, and carries over to other materials less well. On such scales r²SCAN's binding energies of gases were off from measurements by -0.1 to +0.1 eV for Sn, -1.2 to -0.3 eV for Ti, -1.1 to -0.3 eV for Cr, +0.3 to +0.4 eV for Fe and +0.2 to +0.9 eV for Co (at most 0.3%), and no other element was tested. A distance between such a line and another element's has that error too, and shifts between like compounds should be surer. On the molecules by which we chose the PAW files, r²SCAN's shifts differed on average from those of all-electron PySCF, whose whole core relaxes, by 0.03 eV for O (2%; 8 molecules; 0.05 eV in the final-state part alone), 0.05 eV for C (1%; 10 molecules; 0.03 eV in the final-state part alone), 0.03 eV for F (3%; 8 molecules; 0.01 eV in the final-state part alone), 0.08 eV for Ni (8%; 3 molecules; 0.23 eV in the final-state part alone) and 0.15 eV for Al (6%; 6 molecules; 0.09 eV in the final-state part alone). In tests on Al, Cu or Ru, a line moved by 0.02 eV on average and 0.07 at most with the holes twice as far apart, at the same coverage (6 holes, in PBEsol); by 0.01 eV on average and 0.02 at most with a finer k-mesh (6 holes, in PBEsol); by 0.04 eV on average and 0.14 at most with a cutoff of 600 eV and exact projectors (6 holes, in r²SCAN). At the top of a tall species the holes' distance moved one by 0.11 eV. No thicker slab of a metal was tested. No shift of a surface species from a free molecule was checked against measurements, and such a one also has the error of the face's vacuum level. The lines are for this coverage, and include the field of the species in the other cells. In three PBEsol tests outside metals, a quarter of the coverage moved a line by 0.14 to 0.37 eV, or 14 to 27% of the species' change to the vacuum level. A line also depends on its structure: bonds 0.02 Å shorter moved one molecule's Hf 4f by 0.22 eV.", "substrate": {"about": "Its own lines are of a hole in a supercell of 128 atoms of the bulk crystal, at the slab's calculated lattice. The scales' crystals have lattices of their own, so even a pure metal's line can differ a little from the one that sets its scale.", "binding_energy_eV": {"Ni 2p3/2": {"r²SCAN": 852.87, "RPBE": 852.87, "PBEsol": 852.87}, "Al 2p3/2": {"r²SCAN": 72.42, "RPBE": 72.48, "PBEsol": 72.46}}, "clean_face's_work_function_eV": {"r²SCAN": 4.83, "RPBE": 4.62, "PBEsol": 4.81}, "work_function_with_the_species_in_r²SCAN_eV": 5.09}, "lines": [{"line": "O 1s", "atom": "O1", "which_is": "O in Hhfac, bonded to H and C, and to Al of the surface", "atoms_like_it_with_itself": 1, "bond_lengths_ang": {"H": [1.0], "C": [1.48], "surface Al": [1.89]}, "hydrogen_bonds": ["donated to O, 1.71 Å from the H"], "height_over_the_clean_face's_outermost_heavy_atom_ang": 1.8, "binding_energy_eV": {"r²SCAN": 533.18, "RPBE": 533.13, "PBEsol": 533.22}, "shifts": [{"from": "free Hhfac's O bonded to H and C", "eV": {"r²SCAN": -2.43, "RPBE": -2.47, "PBEsol": -2.36}, "initial-state_part_in_r²SCAN_eV": 0.1, "final-state_part_in_r²SCAN_eV": -2.53}], "in_r²SCAN": {"bader_charge_without_and_with_the_hole_e": [-1.31, -0.86], "species'_gain_of_bader_electrons_with_the_hole": 0.58, "correction_for_the_hole's_images_already_included_eV": -0.02}}, {"line": "C 1s", "atom": "C2", "which_is": "C in Hhfac, bonded to O and 2 C, and to Ni of the surface", "atoms_like_it_with_itself": 2, "bond_lengths_ang": {"O": [1.48], "C": [1.48, 1.52], "surface Ni": [2.01]}, "height_over_the_clean_face's_outermost_heavy_atom_ang": 1.8, "binding_energy_eV": {"r²SCAN": 285.87, "RPBE": 285.85, "PBEsol": 286.0}, "shifts": [{"from": "free Hhfac's C bonded to O and 2 C (the one at 294.33 eV in r²SCAN, 1.31, 1.36 and 1.52 Å from its heavy neighbours)", "eV": {"r²SCAN": -3.64, "RPBE": -3.54, "PBEsol": -3.45}, "initial-state_part_in_r²SCAN_eV": -0.77, "final-state_part_in_r²SCAN_eV": -2.87}], "in_r²SCAN": {"bader_charge_without_and_with_the_hole_e": [0.29, -0.56], "species'_gain_of_bader_electrons_with_the_hole": 0.76, "range_of_the_like_atoms'_initial-state_shifts_from_this_one_eV": [0.0, 0.27], "correction_for_the_hole's_images_already_included_eV": -0.02}}, {"line": "F 1s", "atom": "F3", "which_is": "F in Hhfac, bonded to C", "atoms_like_it_with_itself": 6, "bond_lengths_ang": {"C": [1.34]}, "height_over_the_clean_face's_outermost_heavy_atom_ang": 2.9, "binding_energy_eV": {"r²SCAN": 687.53, "RPBE": 687.46, "PBEsol": 687.5}, "shifts": [{"from": "free Hhfac's F bonded to C (the mean of 6 such atoms, at 694.49 eV in r²SCAN, which lie from 694.41 to 694.63)", "eV": {"r²SCAN": -2.13, "RPBE": -2.18, "PBEsol": -2.14}, "initial-state_part_in_r²SCAN_eV": -0.23, "final-state_part_in_r²SCAN_eV": -1.9}], "in_r²SCAN": {"bader_charge_without_and_with_the_hole_e": [-0.68, 0.04], "species'_gain_of_bader_electrons_with_the_hole": 0.47, "range_of_the_like_atoms'_initial-state_shifts_from_this_one_eV": [-0.17, 0.3], "correction_for_the_hole's_images_already_included_eV": -0.12}}, {"line": "O 1s", "atom": "O4", "which_is": "O in Hhfac, bonded to C, and to Al of the surface", "atoms_like_it_with_itself": 1, "bond_lengths_ang": {"C": [1.38], "surface Al": [1.85]}, "hydrogen_bonds": ["accepted from O, 1.71 Å from the H"], "height_over_the_clean_face's_outermost_heavy_atom_ang": 1.9, "binding_energy_eV": {"r²SCAN": 531.17, "RPBE": 531.15, "PBEsol": 531.32}, "shifts": [{"from": "free Hhfac's O bonded to C", "eV": {"RPBE": -2.93, "PBEsol": -2.82}, "initial-state_part_in_r²SCAN_eV": -0.44, "final-state_part_in_r²SCAN_eV": -2.47}], "in_r²SCAN": {"bader_charge_without_and_with_the_hole_e": [-1.33, -0.81], "species'_gain_of_bader_electrons_with_the_hole": 0.59, "correction_for_the_hole's_images_already_included_eV": -0.02}}, {"line": "C 1s", "atom": "C5", "which_is": "C in Hhfac, bonded to H and 2 C, and to Ni of the surface", "atoms_like_it_with_itself": 1, "bond_lengths_ang": {"H": [1.09], "C": [1.43, 1.48], "surface Ni": [2.07]}, "height_over_the_clean_face's_outermost_heavy_atom_ang": 1.9, "binding_energy_eV": {"r²SCAN": 284.56, "RPBE": 284.56, "PBEsol": 284.7}, "shifts": [{"from": "free Hhfac's C bonded to H and 2 C", "eV": {"r²SCAN": -2.41, "RPBE": -2.4, "PBEsol": -2.3}, "initial-state_part_in_r²SCAN_eV": 0.72, "final-state_part_in_r²SCAN_eV": -3.13}], "in_r²SCAN": {"bader_charge_without_and_with_the_hole_e": [-0.13, -1.19], "species'_gain_of_bader_electrons_with_the_hole": 0.83, "correction_for_the_hole's_images_already_included_eV": -0.01}}, {"line": "C 1s", "atom": "C6", "which_is": "C in Hhfac, bonded to 3 F and C", "atoms_like_it_with_itself": 2, "bond_lengths_ang": {"F": [1.34, 1.34, 1.35], "C": [1.52]}, "height_over_the_clean_face's_outermost_heavy_atom_ang": 3.0, "binding_energy_eV": {"r²SCAN": 291.58, "RPBE": 291.33, "PBEsol": 291.39}, "shifts": [{"from": "free Hhfac's C bonded to 3 F and C (the one at 299.11 eV in r²SCAN, 1.34, 1.34, 1.34 and 1.52 Å from its heavy neighbours)", "eV": {"r²SCAN": -2.7, "RPBE": -2.74, "PBEsol": -2.69}, "initial-state_part_in_r²SCAN_eV": -0.47, "final-state_part_in_r²SCAN_eV": -2.23}], "in_r²SCAN": {"bader_charge_without_and_with_the_hole_e": [1.83, 0.83], "species'_gain_of_bader_electrons_with_the_hole": 0.63, "range_of_the_like_atoms'_initial-state_shifts_from_this_one_eV": [0.0, 0.17], "correction_for_the_hole's_images_already_included_eV": -0.08}}, {"line": "Ni 2p3/2", "atom": "Ni7", "which_is": "surface Ni bonded to 6 Al and 4 Ni, and to 2 C of the species", "atoms_like_it_with_itself": 1, "bond_lengths_ang": {"Al": [2.33, 2.43, 2.47, 2.56, 2.68], "Ni": [2.75, 2.83, 2.92, 3.01], "species C": [2.0, 2.07]}, "height_over_the_clean_face's_outermost_heavy_atom_ang": 0.0, "binding_energy_eV": {"r²SCAN": 853.26, "RPBE": 853.22, "PBEsol": 853.21}, "shifts": [{"from": "the substrate's own line", "eV": {"r²SCAN": 0.39, "RPBE": 0.35, "PBEsol": 0.34}, "initial-state_part_in_r²SCAN_eV": 0.27, "final-state_part_in_r²SCAN_eV": 0.12}], "in_r²SCAN": {"bader_charge_without_and_with_the_hole_e": [-1.13, -0.54], "correction_for_the_hole's_images_already_included_eV": 0.0}}, {"line": "Al 2p3/2", "atom": "Al8", "which_is": "surface Al bonded to 6 Ni and 2 Al, and to O of the species", "atoms_like_it_with_itself": 1, "bond_lengths_ang": {"Ni": [2.45, 2.5, 2.59, 2.61, 2.68, 2.71], "Al": [2.84, 2.94], "species O": [1.85]}, "height_over_the_clean_face's_outermost_heavy_atom_ang": 0.2, "binding_energy_eV": {"r²SCAN": 72.87, "RPBE": 72.9, "PBEsol": 72.88}, "shifts": [{"from": "the substrate's own line", "eV": {"r²SCAN": 0.44, "RPBE": 0.42, "PBEsol": 0.42}, "initial-state_part_in_r²SCAN_eV": 0.45, "final-state_part_in_r²SCAN_eV": -0.01}], "in_r²SCAN": {"bader_charge_without_and_with_the_hole_e": [1.83, 0.54], "correction_for_the_hole's_images_already_included_eV": 0.0}}, {"line": "Ni 2p3/2", "atom": "Ni9", "which_is": "surface Ni bonded to 6 Al and 4 Ni, and to C of the species", "atoms_like_it_with_itself": 1, "bond_lengths_ang": {"Al": [2.45, 2.5, 2.51, 2.52, 2.52, 2.56], "Ni": [2.85, 2.88, 2.92, 2.99], "species C": [2.01]}, "height_over_the_clean_face's_outermost_heavy_atom_ang": 0.0, "binding_energy_eV": {"r²SCAN": 852.94, "RPBE": 852.92, "PBEsol": 852.91}, "shifts": [{"from": "the substrate's own line", "eV": {"r²SCAN": 0.07, "RPBE": 0.04, "PBEsol": 0.04}, "initial-state_part_in_r²SCAN_eV": 0.16, "final-state_part_in_r²SCAN_eV": -0.09}], "in_r²SCAN": {"bader_charge_without_and_with_the_hole_e": [-1.25, -0.55], "correction_for_the_hole's_images_already_included_eV": 0.0}}, {"line": "Al 2p3/2", "atom": "Al10", "which_is": "surface Al bonded to 6 Ni and 4 Al, and to O of the species", "atoms_like_it_with_itself": 1, "bond_lengths_ang": {"Ni": [2.37, 2.46, 2.47, 2.47, 2.52], "Al": [2.8, 2.86, 2.94, 2.95], "species O": [1.89]}, "height_over_the_clean_face's_outermost_heavy_atom_ang": 0.0, "binding_energy_eV": {"r²SCAN": 72.85, "RPBE": 72.89, "PBEsol": 72.85}, "shifts": [{"from": "the substrate's own line", "eV": {"r²SCAN": 0.42, "RPBE": 0.41, "PBEsol": 0.39}, "initial-state_part_in_r²SCAN_eV": 0.45, "final-state_part_in_r²SCAN_eV": -0.03}], "in_r²SCAN": {"bader_charge_without_and_with_the_hole_e": [1.85, 0.48], "correction_for_the_hole's_images_already_included_eV": 0.0}}], "agreement_of_the_functionals": {"shifts_whose_sign_they_agree_on": 9, "shifts_whose_sign_they_disagree_on": 0, "other_shifts_within_0.1_eV_of_zero_in_one_or_more": 1, "their_mean_span": "0.07 eV, or 4% of the shifts' mean size"}, "clean_face's_top_atoms'_binding_energies_in_r²SCAN_eV": ["Al bonded to 6 Ni and 4 Al, 0.0 Å deep: 72.25", "Ni bonded to 6 Al and 4 Ni, 0.2 Å deep: 852.50", "Al bonded to 8 Ni and 6 Al, 2.1 Å deep: 72.27", "Ni bonded to 8 Al and 6 Ni, 2.1 Å deep: 852.83"], "structure": {"about": "In Å, with z along the outward normal. The atoms with lines are numbered, and the rest of the species and the slab's nearest atoms follow.", "cell_ang": [[11.43, 0.0, 0.0], [-5.715, 8.082, 0.0], [0.0, 0.0, 21.0]], "atoms": ["O1 0.00 0.00 0.00", "C2 0.37 1.43 -0.05", "F3 2.39 0.90 1.09", "O4 -2.51 0.37 0.09", "C5 -0.87 2.24 0.04", "C6 1.28 1.65 1.14", "Ni7 -1.80 2.21 -1.82", "Al8 -3.14 -0.10 -1.59", "Ni9 1.10 1.92 -1.86", "Al10 -0.21 -0.22 -1.87", "C -2.21 1.72 0.08", "F 1.65 2.94 1.24", "F 0.65 1.33 2.30", "C -3.15 2.47 1.01", "F -4.44 2.15 0.83", "F -2.85 2.16 2.28", "F -3.04 3.81 0.90", "H -0.75 3.21 0.52", "H -0.89 -0.10 0.43", "Al -3.19 4.08 -1.88", "Ni 1.22 -2.09 -2.12", "Al -0.25 4.09 -1.90", "Al -0.29 1.94 -3.87", "Ni -4.52 -2.07 -2.03", "Ni -1.76 -2.12 -2.08", "Ni 1.15 -0.06 -3.92", "Ni -1.74 -0.06 -3.79", "Al -3.11 1.96 -3.90", "Al 2.65 -0.06 -1.88", "Al 2.58 1.94 -3.89", "Al 2.60 3.95 -1.82", "Ni -4.61 1.98 -2.06", "Ni -4.52 -0.06 -3.91", "Ni -1.69 3.97 -3.93", "Al -0.29 -2.10 -3.95", "Al -5.97 -0.07 -1.81", "Ni 1.16 3.93 -3.92", "Ni 4.09 1.97 -2.04", "Al -3.14 -2.11 -3.96"]}, "run_times": ["the ground state of a slab in VASP, in PBEsol and then RPBE and then r²SCAN (79 atoms): 1,437 s on 16 vCPUs (AMD EPYC).", "a core hole of a slab in VASP, in PBEsol and then RPBE and then r²SCAN, 10 runs (79 atoms): 819 to 1,580 s each on 16 vCPUs (AMD EPYC, Intel Xeon)."]}